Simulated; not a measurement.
{"formula": "MnPtGa", "space_group": "P6_3/mmc", "property": "surface energy and work function", "of": {"face": "(1 0 -1 1)", "terminations": ["Mn, with Ga at 0.26 Å beneath it as cut", "Ga, with Pt at 1.04 Å beneath it as cut"]}, "method": {"name": "r²SCAN on a slab", "program": "dft", "known_error": "In our r²SCAN tests on four faces of Fe and Ni, work functions were 0.25 to 1.0 eV too low, and Fe's mean surface energy matched measurement; other magnets' are untested."}, "notes": ["The slab was started in the crystal's magnetic order, and no other was tried at the face.", "The surface stress is rough: in our test on one face of a metal, it went from 0.8 to 1.9 N/m with the mesh and the thickness.", "The moments are sizes, for each element's outermost atoms, however deep those lie. Each is within a sphere whose radius is about 0.4 of its atom's shortest bond, so a change in that bond at the face changes the value by that alone.", "The cut breaks 24.1 Mn–Ga (2.86 Å), 17.2 Mn–Pt (2.86 Å), 13.8 Pt–Ga (2.50 to 2.79 Å) and 3.4 Mn–Mn (2.79 Å) bonds per nm², for the two new faces together.", "The slab's two sides differ, so its energy and stress are their means, and any pair of numbers is in the order of the terminations.", "The slab is bare and stoichiometric. A learned potential (PET-OMat) chose its cut and starting positions, from which r²SCAN relaxed it, with its middle held. A reconstruction may have been missed, and no other thickness was tried.", "The values leave out spin–orbit coupling.", "The remaining notes are on the crystal's structure and ground state.", "r²SCAN can give a metal moments that are too large, or that the real one lacks, and can choose the wrong order.", "r²SCAN's large moments on Mn made several metals' volumes over 5% too large in our tests."], "values": {"mean_surface_energy_J_per_m2": 1.55, "work_function_eV": [4.16, 4.5], "mean_tensile_surface_stress_averaged_over_directions_N_per_m": 1.8, "outer_atoms_move_out_from_slab_middle_A": [{"Mn": -0.26}, {"Ga": -0.28}], "moment_within_spheres_of_topmost_atoms_μB": [{"Mn": 4.12}, {"Mn": 4.28}], "their_moment_within_spheres_in_the_crystal_μB": [{"Mn": 4.03}, {"Mn": 4.03}]}, "structure": {"cell": {"a": 4.326, "c": 5.577}, "sites": [["Mn", "2a", 0, 0, 0], ["Pt", "2c", "1/3", "2/3", 0.25], ["Ga", "2d", "1/3", "2/3", 0.75]], "relaxed_in": "r²SCAN", "starting_structure": "a measured one from the Crystallography Open Database", "slab": {"atoms": 24, "thickness_A": 12.4, "surface_cell": {"a": 4.33, "b": 7.06, "gamma": 72.2}}}, "ground_state": {"method": "r²SCAN", "program": "dft", "energy_above_hull_meV_per_atom": 0, "magnetic_order": "ferromagnetic"}, "notes_on_the_results": {"notes": ["Another cut of this face gives 1.53 J/m²."]}, "run_times": {"this_property": ["The learned potential PET-OMat, first guess at the structure, which DFT may not use (6 atoms): 10 s on 4 vCPUs (Intel Xeon).", "The learned potential PET-OMat, screening and relaxations of candidate slabs, 3 runs (at most 96 atoms): from 34 s (1 face) to 3.5 min (13 faces) on 16 vCPUs, summing to 4.7 min.", "r²SCAN relaxation in a fixed cell (12 atoms, 81 k-points, spin-polarised, cell with vacuum, 5 steps): 49 s on 4 vCPUs (Intel Xeon 6975P-C).", "r²SCAN relaxation in a fixed cell (24 atoms, 45 k-points, spin-polarised, cell with vacuum, 5 steps): 5 s on one H100 GPU.", "r²SCAN relaxation in a fixed cell, 4 runs (spin-polarised, cell with vacuum): from 42 s (18 atoms, 63 k-points, 5 steps) to 2.9 min (24 atoms, 81 k-points, 5 steps) on 16 vCPUs (AMD EPYC), summing to 7.8 min.", "r²SCAN single point, 4 runs (spin-polarised): from 21 s (6 atoms, 2,028 k-points) to 4.2 min (6 atoms, 2,184 k-points) on 4 vCPUs, summing to 7.9 min.", "r²SCAN single point, 2 runs (spin-polarised): 4 s (12 atoms, 1,248 k-points) and 5 s (24 atoms, 104 k-points, cell with vacuum) on one H100 GPU.", "r²SCAN single point, 6 runs (spin-polarised): from 54 s (12 atoms, 1,260 k-points) to 3.7 min (24 atoms, 104 k-points, cell with vacuum) on 16 vCPUs (AMD EPYC), summing to 12 min.", "Together these used 7.1 vCPU-hours and 13 s of an H100.", "These runs were for 6 cuts of its faces together."]}}